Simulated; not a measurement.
{"formula": "CaLaPd2In4", "space_group": "Amm2", "property": "relaxed structure and formation energy", "method": {"name": "r²SCAN", "program": "dft", "known_error": "On alloys and other crystals with few anions or none in our tests, it missed measured formation enthalpies by 0.05 eV per atom and volumes by 1.5% on average. Its competing phases and elements may have used one too. Put on one zero, their energies agreed within 0.13 meV per atom in nine of ten, but about one magnetic run in fifty ended in another state."}, "notes": ["A learned potential took the relaxation's first steps, and DFT finished it. No distortion of lower symmetry was looked for, except any that an order of spins or orbitals brings, so the crystal may be unstable against one.", "The hull is built from a list of measured and predicted phases of these elements, in the same method. Most of those were relaxed by a learned potential and then loosely by DFT, which in a few left the potential's cell as it was.", "In our tests the cohesive energies of 22 transition metals missed by 0.4 eV per atom on average, and a compound carries its elements' errors in proportion.", "The states at the Fermi level are averaged over about 0.1 eV.", "A label such as Pd1 counts that element's sites, in the structure's order.", "Our list of phases has no other structure of this formula, so none was compared."], "values": {"formation_energy_eV_per_atom": -0.748, "energy_above_hull_meV_per_atom": 0, "cohesive_energy_eV_per_atom": 3.72, "band_gap_eV": 0.0, "states_at_fermi_level_per_eV_per_atom": 0.44, "unenhanced_sommerfeld_coefficient_mJ_per_K2_per_mol_of_atoms": 1.05, "density_g_per_cm3": 7.58, "volume_Å3_per_atom": 23.31, "magnetic_order": "none", "dimensions_of_bonding": 3, "is_polar": true, "nearest_neighbours_Å": {"Pd–In": 2.76, "Ca–Pd": 2.96, "La–Pd": 2.96}, "neighbours": {"Ca": "3 Pd (1 at 2.96 and 2 at 3.25 Å) and 10 In (4 at 3.33, 2 at 3.37 and 4 at 3.55 Å)", "La": "3 Pd (1 at 2.96 and 2 at 3.26 Å) and 10 In (4 at 3.39, 2 at 3.42 and 4 at 3.56 Å)", "Pd1": "6 In (2 at 2.76 and 4 at 2.82 Å) and 3 Ca (1 at 2.96 and 2 at 3.25 Å)", "Pd2": "6 In (2 at 2.81 and 4 at 2.87 Å) and 3 La (1 at 2.96 and 2 at 3.26 Å)", "In1": "3 Pd (1 at 2.81 and 2 at 2.82 Å), 4 In (1 at 3.00, 1 at 3.14 and 2 at 3.30 Å), 3 Ca (1 at 3.37 and 2 at 3.55 Å) and 2 La at 3.39 Å", "In2": "3 Pd (1 at 2.76 and 2 at 2.87 Å), 4 In (2 at 3.14 and 2 at 3.30 Å), 2 Ca at 3.33 Å and 3 La (1 at 3.42 and 2 at 3.56 Å)"}, "lowest_mixture_of_other_formulas": [{"formula": "CaPdIn2", "space_group": "Cmcm", "share_of_atoms": 0.5, "formation_energy_eV_per_atom": -0.715, "structure_is_from": "the Materials Project"}, {"formula": "La5Pd6In11", "space_group": "Cmmm", "share_of_atoms": 0.393, "formation_energy_eV_per_atom": -0.775, "structure_is_by_analogy": true}, {"formula": "La3PdIn5", "space_group": "P-62m", "share_of_atoms": 0.08, "formation_energy_eV_per_atom": -0.748, "structure_is_by_analogy": true}, {"formula": "LaPdIn", "space_group": "P-62m", "share_of_atoms": 0.027, "formation_energy_eV_per_atom": -0.886, "structure_is_from": "OQMD"}], "energy_above_that_mixture_meV_per_atom": -2}, "structure": {"cell": {"a": 7.729, "b": 4.574, "c": 10.551}, "sites": [["Ca", "2a", 0, 0, 0], ["La", "2b", 0.5, 0, 0.1387], ["Pd", "2a", 0, 0, 0.2808], ["Pd", "2b", 0.5, 0, 0.8583], ["In", "4c", 0.1939, 0, 0.7141], ["In", "4c", 0.2967, 0, 0.4266]], "relaxed_in": "r²SCAN", "before_relaxation": {"source": "a calculated one from the Open Quantum Materials Database", "space_group": "Amm2", "cell": {"a": 7.826, "b": 4.559, "c": 10.563}, "sites": [["Ca", "2a", 0, 0, 0], ["La", "2b", 0.5, 0, 0.1388], ["Pd", "2a", 0, 0, 0.2819], ["Pd", "2b", 0.5, 0, 0.8566], ["In", "4c", 0.1946, 0, 0.7132], ["In", "4c", 0.2967, 0, 0.4277]]}}, "notes_on_the_results": {"notes": ["The formation energy is relative to fcc Ca, double hcp La, fcc Pd (ferromagnetic in r²SCAN, unlike the real metal; the moments lower that metal by about 10 meV per Pd atom) and tetragonal In.", "The relaxed crystal is itself among the listed phases, one from OQMD.", "No lower state came from starting with parallel spins."]}, "run_times": {"relaxation_and_ground_state": ["The learned potential PET-MAD, first guess at the structure, which DFT may not use (8 atoms): 12 s on 4 vCPUs (AMD EPYC).", "r²SCAN single point, 5 runs (8 atoms): from 17 s (75 k-points, spin-polarised) to 44 s (540 k-points) on 4 vCPUs (AMD EPYC), summing to 2.2 min.", "r²SCAN relaxation, 2 runs (8 atoms, 6 steps): 18 s (240 k-points) and 32 s (540 k-points) on 16 vCPUs (AMD EPYC).", "r²SCAN single point with band energies (8 atoms, 240 k-points, bands at 244 k-points): 25 s on 16 vCPUs (AMD EPYC).", "Together these used 30 vCPU-minutes."]}}